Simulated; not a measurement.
{"formula": "YSc3Pt4", "space_group": "P4/mmm", "property": "optical response and colour of a metal", "method": {"name": "r²SCAN", "program": "dft", "known_error": "In our tests on 21 metals, its reflectance near 633 nm missed the measured one by 4 percentage points in the median, but by 19 to 28 in copper, TiN and AuAl₂, and in an earlier test by 38 in VN."}, "notes": ["The spectrum is that of independent particles, without local fields or spin–orbit coupling. The free electrons' damping isn't calculated, but taken as 0.1 eV. The transitions between bands are smeared by 0.1 eV, and their lifetimes, which would smooth peaks and dips, are left out.", "A reflectance is a flat surface's at normal incidence, and the colour is that of its mirror reflection in daylight. They and ε are means over polarisations. The film is free-standing and has that mean ε, and the sunlight is AM1.5G. The sphere is far smaller than the wavelength, and a value for a range is a mean over photon energy. The dip is the lowest clear local minimum from 390 to 750 nm, and its place is only rough.", "The lowest plasmon is taken as the first energy at which ε₁ rises through zero with an ε₂ under 2, or under 5 if that zero is sharp. The strongest peak of energy loss can lie far higher. Over 8 eV ε₁ often grazes zero, so the plasmon can be many eV wide, and another zero could have counted. Its energy hasn't been tested against measurement."], "values": {"unscreened_plasma_energy_of_free_electrons_eV": 6.85, "polarisation_of_plasmon_and_onset": "none, as they are those of the mean ε", "lowest_plasmon_eV": 11.99, "interband_onset_eV": null, "reflectance_percent": {"450 nm": 22, "550 nm": 54, "633 nm": 59, "650 nm": 60}, "permittivity_at_633_nm": {"ε1": -6.1, "ε2": 8.5}, "dip_in_reflectance": {"wavelength_nm": 420, "reflectance_percent": 17}, "interband_ε2": {"0.5 eV": 14, "0.75 eV": 4.7, "1 eV": 5.4, "1.25 eV": 11, "1.5 eV": 9.6, "2 eV": 7.8, "3 eV": 3.2, "5 eV": 17}, "plasmonic_quality_−ε1/ε2_at_633_nm": 0.72, "colour_CIELAB": {"L*": 77, "a*": -5, "b*": 33, "C*": 33}, "sunlight_absorbed_by_an_opaque_piece_percent": 36, "daylight_through_a_10_nm_film_percent": 50, "width_of_hyperbolic_range_eV": 0.0, "absorption_of_a_small_sphere_in_water_um2_per_um3": {"400 to 700 nm": 32, "700 to 1350 nm": 6.1}, "mean_interband_ε2_from_800_to_2500_nm": 8.2}, "structure": {"cell": {"a": 4.716, "c": 6.686}, "sites": [["Y", "1a", 0, 0, 0], ["Sc", "1b", 0, 0, 0.5], ["Sc", "1c", 0.5, 0.5, 0], ["Sc", "1d", 0.5, 0.5, 0.5], ["Pt", "4i", 0, 0.5, 0.2638]], "relaxed_in": "r²SCAN", "starting_structure": "a calculated one from the Alexandria database"}, "ground_state": {"method": "r²SCAN", "program": "dft", "energy_above_hull_meV_per_atom": 58, "magnetic_order": "none"}, "notes_on_the_results": {"notes": ["The free electrons' plasma energy is 6.85 eV (6.8 across c and 6.9 along c). The mean ε₁ first rises through zero at 2.70 eV, but with an ε₂ of 3.7 that is too damped to count as a plasmon. With such a loss a zero counts only if its width is under a fifth of its energy, and this one's width is 0.63 eV. The lowest zero that is sharp, or has little loss, is the plasmon at 11.99 eV.", "Up to 8 eV, the mean ε₂ of the transitions between bands has local peaks of 12 at 1.3 eV and 18 at 4.8 eV. It is already over 1 at 0.3 eV, the lowest energy that is looked at, so no onset is given. A clear window, in which it stays under 1 just above the plasmon, is looked for only where the plasmon lies under 5 eV.", "At 633 nm, depending on the polarisation, it reflects 60% across c and 57% along c, a contrast of 4 points by the unrounded values.", "Between 0.5 and 5 eV, a small sphere of it in water absorbs with its most prominent peak at 2.56 eV, where its cross-section for each volume is 51 μm² per μm³ and ε is −1.5 + 4.4i. The sphere's plasmon needs ε₁ near −3.5 and a small ε₂.", "From 4.88 eV to 4.94 eV, ε₁ is negative for one polarisation and positive for another. But to count as hyperbolic it has to be larger in size than ε₂ in both, and no such range is 0.05 eV wide. Within that stretch it comes nearest at 4.91 eV, where ε is −0.85 + 18i across c and 0.85 + 18i along c."]}, "run_times": {"this_property": ["r²SCAN single point with independent-particle optics (8 atoms, 392 k-points, 196-point k-mesh for the optics, 145 bands, k·p interpolation between the k-points): 58 s on 4 vCPUs (AMD EPYC)."]}}